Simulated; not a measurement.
{"material": "amorphous Zr₇₅Ni₂₅", "nominal_atomic_percent": {"Ni": 25.0, "Zr": 75.0}, "how_its_cells_were_made": "The learned potential PET-MAD-S 1.6 cooled 6 melts of about 100 atoms (starting temperature 1800 to 2100 K) at 14 to 16 K/ps, with its pressure corrected to DFT's, to 45% of their starting temperature, and then to 300 K in a few ps. VASP, in r²SCAN at one k-point, without spin, then relaxed each glass's atoms and volume at 0 K. So fast a quench leaves more disorder than a real glass has, and the composition may really crystallise or unmix.", "cells": 6, "density": {"method": "The volume that VASP's r²SCAN gave after the learned potential's quench.", "known_error": "Against 31 measured amorphous metals it was 3% high on average, and its root-mean-square error in a change was 9%.", "g_per_cm3": 6.95}, "resistivity": {"method": "Calculated by the Kubo–Greenwood formula, in r²SCAN without spin, by our plane-wave PAW DFT code, at 500 eV on a shifted 3×3×3 mesh. The formula's delta function is broadened to a half-width of 0.1 eV at 1/e of its height. The cells' conductivities are averaged over the axes and then over the cells. The structure is VASP's relaxed one, with no thermal motion, so the temperature enters only by the Fermi function. Spin–orbit coupling, localisation beyond the cell, and a real sample's impurities, voids and surfaces are left out.", "known_error": "It narrowly missed our bar on 93 measured amorphous metals with under 40% of Mn, Fe and Co. It was about 10% low on average, and the root-mean-square error of the logarithm was 26% (32% among films), against 53% for one constant. By a split made afterwards, the 71 that are based on transition metals give 21% against 28%, with 83% of clearly different pairs in the right order, where our bar is 85%. All ten that measure over 300 µΩ cm came out at 0.4 to 0.7 of that. Only one of the 93 held nitrogen, and none was a boride or phosphide of an early transition metal.", "numerical_tests": "In tests on other cells, a 4×4×4 mesh moved seven resistivities by −2 to +7%. In PBEsol, 200 atoms moved three glasses' by about 1%, and raised a better conductor's by 19%. Our own sum on VASP's matrix elements agreed within 3% in three cells, in r²SCAN and PBEsol.", "cautions": ["Some of these results are doubtful; see the notes after them."], "at_300_k_microohm_cm": 157.0, "its_standard_error_over_the_cells": 3.0, "by_cell_microohm_cm": {"1": 155.0, "2": 152.0, "3": 154.0, "4": 155.0, "5": 169.0, "6": 160.0}, "at_other_broadenings_microohm_cm": {"0.05 eV": 158.0, "0.2 eV": 153.0, "0.4 eV": 147.0}, "notes_on_the_results": {"cautions": ["In cell 5, the program found no broadening at which the conductivity is level at 300 K.", "Among the checked alloys that were calculated at 100 to 200 µΩ cm, one constant did as well as this method (22%), so a small difference from another such alloy may not be real."]}}, "thermal_conductivity": {"method": "The electrons' part is from the same Kubo–Greenwood sums, in r²SCAN without spin, by our plane-wave PAW DFT code. The vibrations' part is by the harmonic theory of Allen and Feldman, in r²SCAN without spin, by our plane-wave PAW DFT code. That relaxed the atoms of cells 1 and 2 again, and found the force constants by perturbation theory, at 500 eV and Γ with the levels smeared by 0.2 eV. They were interpolated to 4×4×4 wavevectors, and the theory's delta function was given a standard deviation of 0.46 meV. The structure is frozen at every temperature. Anharmonicity and the long free paths of sound waves are left out.", "known_error": "It failed our check on 17 totals from laboratories, with a root-mean-square error of the logarithm of 44%, against 42% for a guess from one resistivity for all. Without one paper's three Fe–Sn films, whose values are indirect, those are 27 and 39%. By a split made afterwards, the seven non-magnetic ones, all bulk glasses of Zr or Pd, give 9 and 15%, but are too few to judge by. The electrons' part has the resistivity's error. In five non-magnetic glasses the vibrations' part was 0.4 to 0.8 of what the measured total leaves after the Wiedemann–Franz law. Only room temperature was compared.", "total_at_300_k_w_per_m_k": 5.33, "electrons_part_at_300_k_w_per_m_k": 4.71, "their_lorenz_number_v2_per_k2": 2.47e-08, "vibrations_part_at_300_k_w_per_m_k": 0.61, "total_by_temperature_w_per_m_k": {"100 K": 2.06, "150 K": 2.9, "200 K": 3.72, "250 K": 4.52, "300 K": 5.33, "400 K": 6.94, "500 K": 8.56, "600 K": 10.2}}, "thermopower": {"method": "The same Kubo–Greenwood sums, in r²SCAN without spin, by our plane-wave PAW DFT code.", "known_error": "It isn't converged in the mesh or the broadening, and halving or doubling that flipped its sign in about a third of 270 alloys. In three papers' nine glasses, eight of them based on Ca or Ga, its sign was right, and its root-mean-square error was 4 µV/K, against 6 for guessing zero. It didn't follow their changes with composition.", "at_300_k_microvolt_per_k": 0.4, "its_standard_error_over_the_cells": 1.0, "at_other_broadenings_microvolt_per_k": {"0.05 eV": 1.2, "0.2 eV": 1.0}}, "density_of_states": {"method": "Our sums over the same levels, in r²SCAN without spin, by our plane-wave PAW DFT code, each broadened by exp(−x²/s²) with s = 0.15 eV, and counting both spins.", "known_error": "It wasn't checked against measurements. A measured Sommerfeld coefficient is larger than the bare one, by the electrons' coupling to vibrations and spins.", "at_the_fermi_level_per_ev_and_atom": 1.0, "bare_sommerfeld_coefficient_mj_per_k2_and_mole_of_atoms": 2.4, "by_depth_below_the_fermi_level_per_ev_and_atom": {"0.5 eV": 1.17, "1 eV": 1.15, "1.5 eV": 1.11, "2 eV": 1.47, "2.5 eV": 2.04, "3 eV": 1.75, "3.5 eV": 0.86, "4 eV": 0.34, "4.5 eV": 0.21, "5 eV": 0.16, "5.5 eV": 0.11, "6 eV": 0.06, "6.5 eV": 0.03, "7 eV": 0.0, "7.5 eV": 0.0, "8 eV": 0.0}}, "thermodynamics": {"method": "Our harmonic sums over the modes of cells 1 and 2, in r²SCAN without spin, by our plane-wave PAW DFT code, at constant volume and with no part for electrons or spins.", "known_error": "They weren't checked against measurements. They leave out anharmonicity, expansion, the glass transition and the configurational entropy.", "heat_capacity_j_per_g_k": {"100 K": 0.216, "150 K": 0.257, "200 K": 0.274, "250 K": 0.283, "300 K": 0.288, "400 K": 0.293, "500 K": 0.296, "600 K": 0.297}, "vibrational_entropy_at_300_k_j_per_k_and_mole_of_atoms": 38.3, "zero_point_energy_mev_per_atom": 25.5}, "run_times": ["r²SCAN ground state and Kubo–Greenwood sums in our DFT code, 6 runs (100 atoms): 368 to 432 s each on 16 vCPUs (AMD EPYC).", "r²SCAN relaxation, perturbation theory and Allen–Feldman sums in our DFT code, 2 runs (100 atoms): 3,917 to 3,986 s each on 16 vCPUs (AMD EPYC)."]}